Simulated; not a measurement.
{"formula": "La2AgN", "space_group": "Cmcm", "property": "Bader charges", "method": {"name": "r²SCAN, with Bader's analysis of the density", "program": "our DFT code", "known_error": "In our tests on over 100 crystals, our DFT code's and VASP's mean charges of an element differed by 0.01 e in the median, and by about 0.3 e at most, in perchlorates, where our DFT code's match a calculation with all the electrons."}, "notes": ["Sites are numbered by element in the order of the structure's list, and are given only where an element's atoms differ by 0.05 e or more.", "A Bader charge is not an oxidation state: in a salt it's usually smaller, and in an alloy it also counts how the atoms share the space.", "Our own script averages the atoms' charges, and gives any maximum of the density on a bond between two like atoms of a non-metal or metalloid to those atoms.", "Electrons between the atoms, as in an electride, count as an atom's unless the density has a maximum there."], "values": {"mean_charges_e": {"La": 1.38, "Ag": -0.95, "N": -1.82}, "charges_of_unlike_sites_e": {"La1": 1.43, "La2": 1.34}, "mean_basin_volumes_Å3": {"La": 23.5, "Ag": 28.6, "N": 15.6}}, "structure": {"cell": {"a": 3.689, "b": 18.827, "c": 5.252}, "sites": [["La", "4c", 0, 0.1018, 0.25], ["La", "4c", 0, 0.2925, 0.25], ["Ag", "4c", 0, 0.4622, 0.25], ["N", "4c", 0, 0.6942, 0.25]], "relaxed_in": "r²SCAN", "starting_structure": "a calculated one from the Open Quantum Materials Database"}, "ground_state": {"method": "r²SCAN", "program": "our DFT code", "energy_above_hull_meV_per_atom": 21, "magnetic_order": "none"}, "run_times": {"this_property": ["Our DFT code, r²SCAN single point with Bader charges (8 atoms, 480 k-points): 31 s on 4 vCPUs (AMD EPYC)."]}}